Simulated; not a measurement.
{"formula": "La2SiO4(CN2)", "space_group": "P-1", "property": "electronic permittivity and Born charges", "method": {"name": "HSE06 perturbation theory, with the ions held, on the structure from r²SCAN", "program": "dft", "known_error": "In our tests of HSE06 on 19 crystals without moments, the electronic permittivity was typically 2% from the measured one, and at worst 35% too low."}, "notes": ["The indices and the reflectance, at normal incidence, hold well below the gap and above the vibrations, and the polarisability is by Clausius and Mossotti's relation. A single permittivity is a mean over directions, and the single index and the reflectance follow from the mean electronic permittivity. The principal indices are listed lowest first, and the birefringence is their spread.", "Tensors have x along a and y in the plane of a and b, and a Born tensor is that of the atom at its site's listed position, with a row for each direction of the field. An element's sites are numbered in the structure's order.", "The structure's stability wasn't tested in HSE06.", "The remaining notes are on the crystal's structure and ground state.", "The gap in r²SCAN is typically 20 to 30% too narrow, by our tests."], "structure": {"cell": {"a": 6.55, "b": 6.817, "c": 6.833, "alpha": 86.99, "beta": 73.47, "gamma": 74.4}, "sites": [["La", "2i", 0.0471, 0.1785, 0.2148], ["La", "2i", 0.4376, 0.2658, 0.6721], ["Si", "2i", 0.4545, 0.7999, 0.8133], ["C", "2i", 0.0618, 0.6799, 0.3047], ["O", "2i", 0.2251, 0.9816, 0.8882], ["O", "2i", 0.3687, 0.1101, 0.3669], ["O", "2i", 0.3856, 0.6348, 0.697], ["O", "2i", 0.4158, 0.2734, 0.0182], ["N", "2i", 0.0228, 0.4325, 0.7601], ["N", "2i", 0.1382, 0.7988, 0.373]], "relaxed_in": "r²SCAN", "starting_structure": "a calculated one from the Open Quantum Materials Database"}, "values": {"electronic_permittivity": 3.59, "refractive_index": 1.89, "principal_refractive_indices": [1.801, 1.819, 2.051], "birefringence": 0.25, "reflectance_below_the_gap": 0.095, "electronic_polarisability_Å3_per_formula_unit": 15.6, "electronic_permittivity_tensor": [[3.81, 0.38, 0.23], [0.38, 3.57, 0.21], [0.23, 0.21, 3.37]], "born_charges_e": [{"site": "La1", "mean": 4.15, "tensor": [[4.23, 0.46, 0.18], [-0.04, 4.26, 0.47], [-0.15, 0.47, 3.97]]}, {"site": "La2", "mean": 4.14, "tensor": [[4.21, -0.2, -0.03], [0.3, 3.95, -0.11], [0.33, -0.07, 4.26]]}, {"site": "Si", "mean": 3.07, "tensor": [[3.35, -0.04, 0.25], [0.12, 2.83, 0.14], [0.31, 0.17, 3.02]]}, {"site": "C", "mean": 1.78, "tensor": [[2.87, 2.52, 1.44], [2.35, 1.86, 1.11], [1.31, 1.11, 0.61]]}, {"site": "O1", "mean": -2.12, "tensor": [[-2.24, 0.02, 0.13], [0.07, -2.08, -0.52], [0.17, -0.55, -2.04]]}, {"site": "O2", "mean": -2.15, "tensor": [[-2.29, -0.09, -0.15], [-0.09, -2.0, 0.02], [-0.13, 0.02, -2.15]]}, {"site": "O3", "mean": -2.19, "tensor": [[-2.09, -0.32, -0.09], [-0.47, -2.56, -0.34], [-0.13, -0.3, -1.92]]}, {"site": "O4", "mean": -2.1, "tensor": [[-2.11, 0.08, -0.51], [0.08, -1.29, 0.25], [-0.46, 0.24, -2.91]]}, {"site": "N1", "mean": -2.27, "tensor": [[-3.01, -1.07, -0.61], [-1.19, -2.62, -0.58], [-0.69, -0.6, -1.17]]}, {"site": "N2", "mean": -2.31, "tensor": [[-2.91, -1.35, -0.61], [-1.13, -2.35, -0.45], [-0.55, -0.49, -1.68]]}]}, "ground_state": {"method": "r²SCAN", "program": "dft", "energy_above_hull_meV_per_atom": 0, "magnetic_order": "none"}, "run_times": {"this_property": ["HSE06 single point (20 atoms, 12 k-points): 19 s on 16 vCPUs (Intel Xeon).", "HSE06 DFPT permittivity and Born charges with their ground state (20 atoms, 12 k-points, further k-points of its own for the field's response): 1.8 min on 16 vCPUs (Intel Xeon).", "Together these used 34 vCPU-minutes."]}}